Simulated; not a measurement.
{"material": "R-3 Mo₃Te₄(11-20) on P6₃/mcm Zr₅Ge₃(10-10)", "family": "joints between two conductors", "design": {"substrate": "Zr5Ge3", "film": "Mo3Te4", "fit": 1}, "method": "One abrupt interface between two stoichiometric slabs in vacuum, at 0 K, with the film strained to the substrate. Each crystal was relaxed beforehand in r²SCAN+rVV10 in VASP. The learned potential PET-MAD ranked its faces and endings, and with D3 chose the arrangement, and but for a ferromagnet set the film's thinning and inner displacements and each slab's far face, which DFT holds as they are. r²SCAN+rVV10 in our DFT code (PAW, 480 eV, dipole correction) relaxed up to 6 Å on each side of the interface, and the same atoms of each slab alone, for up to three pairs of endings. The values are those of the pair with the highest work of separation less what its two cuts cost in the potential.", "check_against_measurements": {"summary": "The works were compared with published values for 30 pairs. The 6 pairs of solid elements, whose values rest on estimated surface energies, were 0.27 J/m² off (root mean square), but the 24 of a metal on a carbide, nitride or boride, mostly measured as liquid drops and then raised by 28% (the median by which the solid metals' calculated surface energies exceed their liquids' measured surface tensions), were 1.3 J/m² too high on average, and their differences hardly beat predicting none (1.15 against 1.26 J/m²). The work functions of 41 faces, nearly all of elements, were 0.31 eV off, and 0.11 eV too low on average. Works between other compounds, and the distance, are unchecked. About a fifth of the library was added after this comparison: most of its magnets, ordered alloys and semimetals, every crystal of over 24 atoms, and those with Pr, Nd or a noble gas.", "properties": {"work of separation": {"bar": "missed, with an error in a change of 1.18 J/m², against a bar of 0.45 and 1.44 for predicting no change", "least_change_taken_as_resolved": "1.45 J/m²"}, "contact potential": {"bar": "missed, with an error in a change of 0.41 eV, against a bar of 0.30 and 0.82 for predicting no change", "least_change_taken_as_resolved": "0.45 eV"}}}, "warnings": ["Nothing tests whether the two crystals would react, or whether this interface could be grown. Other faces, endings or oxygen contents can give very different values."], "caution": "Some of these results are doubtful; see the notes after them.", "substrate": {"formula": "Zr5Ge3", "space_group": "P6_3/mcm", "lattice_lengths_A": [8.062, 8.062, 5.594], "face": "(10-10)", "cells_in_the_ending": 1, "outer_planes_before_relaxing": "Zr₂, Zr₂ at 0.6 Å, Ge₂ at 0.9 Å, Ge₂ at 2.5 Å", "bare_work_function_eV": 3.61}, "film": {"formula": "Mo3Te4", "space_group": "R-3", "lattice_lengths_A": [10.278, 10.278, 11.773], "face": "(11-20)", "cells_in_the_ending": 1, "outer_planes_before_relaxing": "Te, Te at 1.3 Å, MoTe at 1.8 Å, Mo₂ at 2.4 Å", "bare_work_function_eV": 5.09}, "fit": "2 cells of Mo₃Te₄(11-20) on 3 of Zr₅Ge₃(10-10), with [1-102] along [1-213], in 135.3 Å² and 180 atoms; the film is strained by +1.1% and −4.2% in the plane and +1.0% along its normal", "values": {"work_of_separation_J_per_m2": 2.25, "shortest_distance_across_A": 2.72, "contact_potential_eV": 1.48}, "standard_errors": {}, "definitions": {"work_of_separation_J_per_m2": "The energy to part the interface into two relaxed slabs, with the film still strained.", "shortest_distance_across_A": "The shortest distance between an atom of the substrate and one of the film.", "contact_potential_eV": "The film's work function less the substrate's, on the bare faces that join."}, "search": ["the learned potential PET-MAD, with D3's dispersion, relaxed 30 placings of 3 pairs of endings, and has a work of separation of 2.30 J/m² for this one", "Zr₅Ge₃ ends, before relaxing and in one cell of its face, in Zr₂, Zr₂ at 0.6 Å, Ge₂ at 0.9 Å, Ge₂ at 2.5 Å", "Mo₃Te₄ ends, before relaxing and in one cell of its face, in Te, Te at 1.3 Å, MoTe at 1.8 Å, Mo₂ at 2.4 Å"], "other_endings": ["in the same DFT with Zr₅Ge₃ ending in Zr₂Ge₂, Zr₂ at 1.8 Å, Zr₂ at 2.3 Å, Ge₂ at 2.7 Å, which ranks 0.71 J/m² behind: contact potential +1.42 eV and work of separation 1.54 J/m²", "in the same DFT with Zr₅Ge₃ ending in Ge₂, Zr₂ at 0.4 Å, Zr₂ at 0.9 Å, Zr₂Ge₂ at 2.7 Å, which ranks 0.94 J/m² behind: contact potential +0.73 eV and work of separation 1.22 J/m²"], "bonding": "shortest distance across 2.72 Å (Mo–Ge, the film's atom first); contacts within 1.17 times their covalent radii and 0.7 Å of both atoms' shortest: Mo–Ge 1.5 per nm² at 2.72–3.13 Å, Te–Zr 14.8 per nm² at 2.74–3.45 Å, Mo–Zr 8.1 per nm² at 2.83–3.67 Å, Te–Ge 0.7 per nm² at 2.88 Å", "structure": {"cell_A": [[5.594, 8.062, 0.0], [-11.189, 8.062, 0.0], [0.0, 0.0, 43.2]], "symbols": "Zr Zr Ge Ge Zr Zr Zr Zr Ge Ge Ge Ge Zr Zr Zr Zr Zr Zr Ge Ge Zr Zr Zr Zr Ge Ge Ge Ge Zr Zr Zr Zr Zr Zr Ge Ge Zr Zr Zr Zr Ge Ge Ge Ge Zr Zr Zr Zr Zr Zr Ge Ge Zr Zr Zr Zr Ge Ge Ge Ge Zr Zr Zr Zr Zr Zr Ge Ge Zr Zr Zr Zr Ge Ge Ge Ge Zr Zr Zr Zr Zr Zr Ge Ge Zr Zr Zr Zr Ge Ge Ge Ge Zr Zr Zr Zr Te Te Mo Te Mo Mo Te Te Mo Mo Te Mo Te Te Te Te Mo Te Mo Mo Te Te Mo Mo Te Mo Te Te Te Te Mo Te Mo Mo Te Te Mo Mo Te Mo Te Te Te Te Mo Te Mo Mo Te Te Mo Mo Te Mo Te Te Te Te Mo Te Mo Mo Te Te Mo Mo Te Mo Te Te Te Te Mo Te Mo Mo Te Te Mo Mo Te Mo Te Te", "substrate_atoms": 96, "positions_from_the_learned_potential_A": [[-4.2, 10.28, 7.05], [-7.0, 5.84, 7.05], [-4.19, 13.07, 7.01], [-1.4, 11.12, 7.01], [-9.79, 7.06, 8.74], [-1.4, 9.06, 8.73], [-2.8, 12.09, 9.34], [-5.59, 12.09, 9.34], [-6.99, 6.5, 9.67], [-4.2, 9.62, 9.67], [-4.19, 13.66, 11.25], [-1.4, 10.52, 11.25], [-8.39, 8.06, 11.63], [-5.59, 16.12, 11.63], [-6.99, 5.05, 12.19], [-4.2, 11.07, 12.19], [-4.2, 14.14, 13.96], [-1.4, 10.05, 13.96], [-4.2, 8.97, 13.96], [-6.99, 7.16, 13.96], [-4.19, 11.08, 15.77], [-6.99, 5.06, 15.69], [-2.79, 8.09, 16.28], [-5.57, 8.07, 16.34], [-1.33, 10.58, 16.61], [-4.25, 13.67, 16.74], [-4.19, 9.65, 18.38], [-7.02, 6.48, 18.15], [-2.71, 12.07, 18.5], [-5.63, 12.13, 18.79], [-1.31, 9.1, 18.95], [-4.45, 15.14, 19.37], [1.39, 2.22, 7.05], [-7.0, 13.9, 7.05], [1.4, 5.01, 7.01], [-6.99, 11.12, 7.01], [1.4, 7.06, 8.74], [-6.99, 9.06, 8.73], [-8.39, 12.09, 9.34], [-0.0, 4.03, 9.34], [4.2, 6.5, 9.67], [-9.79, 9.62, 9.67], [1.4, 5.6, 11.25], [-6.99, 10.52, 11.25], [2.8, 8.06, 11.63], [0.0, 8.06, 11.63], [-6.99, 13.12, 12.19], [1.4, 3.01, 12.19], [1.4, 6.08, 13.96], [-6.99, 10.05, 13.96], [-9.79, 8.97, 13.96], [4.2, 7.16, 13.96], [1.42, 2.97, 15.71], [-6.98, 13.09, 15.73], [-8.38, 8.05, 16.31], [5.58, 8.05, 16.32], [-6.96, 10.53, 16.72], [1.43, 5.56, 16.61], [-9.72, 9.58, 18.27], [4.12, 6.45, 18.23], [2.71, 4.02, 18.6], [-0.03, 3.98, 18.45], [-7.0, 9.13, 19.21], [1.21, 6.95, 19.04], [1.39, 10.28, 7.05], [-1.4, 5.84, 7.05], [-4.19, 5.01, 7.01], [-1.4, 3.06, 7.01], [-4.2, 7.06, 8.74], [4.2, 9.06, 8.73], [-2.8, 4.03, 9.34], [-5.59, 4.03, 9.34], [-1.4, 6.5, 9.67], [1.4, 9.62, 9.67], [-4.19, 5.6, 11.25], [-1.4, 2.46, 11.25], [-2.8, 8.06, 11.63], [-5.59, 8.06, 11.63], [-1.4, 5.05, 12.19], [1.4, 11.07, 12.19], [-4.2, 6.08, 13.96], [-1.4, 1.98, 13.96], [1.4, 8.97, 13.96], [-1.4, 7.16, 13.96], [-4.19, 3.04, 15.67], [-1.42, 5.01, 15.63], [2.78, 8.05, 16.26], [-0.0, 8.04, 16.24], [-1.43, 2.47, 16.63], [-4.18, 5.56, 16.71], [1.39, 9.67, 18.11], [-1.41, 6.4, 18.12], [-2.77, 3.99, 18.77], [-5.53, 4.06, 18.93], [4.15, 9.02, 19.06], [-3.99, 7.05, 19.1], [2.97, 6.42, 36.19], [-5.36, 12.62, 35.01], [-6.19, 15.23, 34.51], [-1.54, 1.63, 34.37], [3.36, 5.06, 33.84], [2.51, 7.53, 33.63], [-9.56, 7.8, 33.08], [0.81, 5.38, 33.05], [-5.66, 13.77, 32.4], [4.67, 8.2, 32.12], [-7.21, 11.53, 31.7], [2.96, 6.07, 31.46], [2.21, 8.7, 31.1], [0.15, 2.53, 31.06], [-6.13, 14.71, 29.81], [-8.2, 8.51, 29.75], [-8.95, 11.14, 29.41], [1.24, 5.64, 29.2], [0.53, 1.0, 28.74], [-0.32, 3.49, 28.48], [-6.78, 11.8, 27.87], [3.6, 9.46, 27.82], [-8.46, 9.7, 27.22], [1.88, 4.13, 26.96], [-10.02, 7.55, 26.49], [0.17, 2.05, 26.28], [-0.58, 4.67, 25.95], [2.95, 6.54, 25.88], [-8.93, 10.73, 24.62], [-5.46, 12.62, 24.68], [-6.14, 15.27, 24.31], [-1.71, 1.71, 24.17], [3.32, 5.07, 23.53], [2.53, 7.51, 23.37], [-9.55, 7.97, 22.41], [1.0, 5.59, 22.16], [-5.73, 13.87, 22.17], [4.66, 8.4, 21.92], [-7.3, 11.55, 21.22], [3.35, 6.25, 20.84], [2.11, 8.78, 21.03], [-0.62, 2.98, 20.95], [-2.63, 10.45, 36.19], [0.24, 8.59, 35.01], [-0.6, 11.2, 34.51], [-7.14, 5.66, 34.37], [-2.23, 9.09, 33.84], [-3.08, 11.56, 33.63], [-3.97, 3.77, 33.08], [-4.78, 9.41, 33.05], [-0.06, 9.74, 32.4], [-0.92, 12.23, 32.12], [-1.61, 7.5, 31.7], [-2.64, 10.1, 31.46], [-3.39, 12.73, 31.1], [-5.44, 6.56, 31.06], [-0.53, 10.68, 29.81], [-2.61, 4.48, 29.75], [-3.35, 7.11, 29.41], [-4.35, 9.68, 29.2], [-5.06, 5.03, 28.74], [-5.91, 7.52, 28.48], [-1.19, 7.77, 27.87], [-2.0, 13.49, 27.82], [-2.87, 5.67, 27.22], [-3.71, 8.16, 26.96], [-4.43, 3.52, 26.49], [-5.42, 6.08, 26.28], [-6.17, 8.71, 25.95], [-2.64, 10.57, 25.88], [-3.33, 6.63, 24.63], [0.16, 8.53, 24.38], [-0.65, 11.12, 24.11], [-7.24, 5.64, 24.07], [-2.34, 9.07, 23.52], [-3.25, 11.53, 23.43], [-4.13, 3.93, 21.73], [-4.94, 9.45, 22.74], [-0.36, 9.8, 21.83], [-1.24, 12.25, 21.73], [-1.98, 7.48, 21.29], [-2.9, 10.16, 21.05], [-3.7, 12.78, 20.98], [-6.14, 6.78, 20.88]], "relaxed_positions_A": [[-4.2, 10.28, 7.05], [-7.0, 5.84, 7.05], [-4.19, 13.07, 7.01], [-1.4, 11.12, 7.01], [-9.79, 7.06, 8.74], [-1.4, 9.06, 8.73], [-2.8, 12.09, 9.34], [-5.59, 12.09, 9.34], [-6.99, 6.5, 9.67], [-4.2, 9.62, 9.67], [-4.19, 13.66, 11.25], [-1.4, 10.52, 11.25], [-8.39, 8.06, 11.63], [-5.59, 16.12, 11.63], [-6.99, 5.05, 12.19], [-4.2, 11.07, 12.19], [-4.2, 14.14, 13.96], [-1.4, 10.05, 13.96], [-4.2, 8.97, 13.96], [-6.99, 7.16, 13.96], [-4.19, 11.06, 15.76], [-7.0, 5.05, 15.68], [-2.81, 8.1, 16.3], [-5.6, 8.06, 16.34], [-1.33, 10.56, 16.63], [-4.23, 13.66, 16.71], [-4.24, 9.65, 18.38], [-7.05, 6.47, 18.16], [-2.74, 12.05, 18.52], [-5.65, 12.12, 18.79], [-1.34, 9.08, 18.96], [-4.44, 15.11, 19.34], [1.39, 2.22, 7.05], [-7.0, 13.9, 7.05], [1.4, 5.01, 7.01], [-6.99, 11.12, 7.01], [1.4, 7.06, 8.74], [-6.99, 9.06, 8.73], [-8.39, 12.09, 9.34], [-0.0, 4.03, 9.34], [4.2, 6.5, 9.67], [-9.79, 9.62, 9.67], [1.4, 5.6, 11.25], [-6.99, 10.52, 11.25], [2.8, 8.06, 11.63], [0.0, 8.06, 11.63], [-6.99, 13.12, 12.19], [1.4, 3.01, 12.19], [1.4, 6.08, 13.96], [-6.99, 10.05, 13.96], [-9.79, 8.97, 13.96], [4.2, 7.16, 13.96], [1.4, 2.99, 15.71], [-6.99, 13.09, 15.72], [-8.4, 8.05, 16.32], [5.59, 8.07, 16.33], [-6.99, 10.54, 16.71], [1.43, 5.56, 16.6], [-9.73, 9.59, 18.3], [4.13, 6.43, 18.21], [2.72, 4.04, 18.64], [-0.03, 3.99, 18.45], [-7.03, 9.11, 19.22], [1.26, 6.94, 19.04], [1.39, 10.28, 7.05], [-1.4, 5.84, 7.05], [-4.19, 5.01, 7.01], [-1.4, 3.06, 7.01], [-4.2, 7.06, 8.74], [4.2, 9.06, 8.73], [-2.8, 4.03, 9.34], [-5.59, 4.03, 9.34], [-1.4, 6.5, 9.67], [1.4, 9.62, 9.67], [-4.19, 5.6, 11.25], [-1.4, 2.46, 11.25], [-2.8, 8.06, 11.63], [-5.59, 8.06, 11.63], [-1.4, 5.05, 12.19], [1.4, 11.07, 12.19], [-4.2, 6.08, 13.96], [-1.4, 1.98, 13.96], [1.4, 8.97, 13.96], [-1.4, 7.16, 13.96], [-4.2, 3.04, 15.68], [-1.42, 5.01, 15.64], [2.79, 8.04, 16.27], [-0.01, 8.03, 16.26], [-1.46, 2.46, 16.63], [-4.22, 5.57, 16.71], [1.37, 9.67, 18.13], [-1.42, 6.39, 18.12], [-2.78, 3.99, 18.77], [-5.54, 4.05, 18.97], [4.13, 9.01, 19.07], [-4.0, 7.05, 19.12], [3.01, 6.43, 36.23], [-5.31, 12.63, 35.06], [-6.14, 15.24, 34.55], [-1.49, 1.64, 34.42], [3.41, 5.08, 33.89], [2.56, 7.54, 33.68], [-9.51, 7.81, 33.13], [0.86, 5.39, 33.1], [-5.61, 13.78, 32.44], [4.72, 8.21, 32.17], [-7.16, 11.54, 31.74], [3.01, 6.08, 31.5], [2.25, 8.71, 31.15], [0.2, 2.54, 31.1], [-6.08, 14.72, 29.86], [-8.15, 8.53, 29.8], [-8.9, 11.15, 29.46], [1.29, 5.66, 29.25], [0.58, 1.01, 28.79], [-0.27, 3.5, 28.52], [-6.73, 11.81, 27.92], [3.65, 9.47, 27.87], [-8.41, 9.71, 27.26], [1.93, 4.14, 27.0], [-9.97, 7.56, 26.54], [0.22, 2.06, 26.33], [-0.53, 4.69, 26.0], [3.0, 6.55, 25.92], [-8.89, 10.73, 24.68], [-5.42, 12.63, 24.73], [-6.1, 15.26, 24.33], [-1.63, 1.72, 24.21], [3.39, 5.09, 23.55], [2.59, 7.54, 23.4], [-9.5, 8.02, 22.36], [1.05, 5.6, 22.21], [-5.7, 13.89, 22.23], [4.69, 8.4, 21.92], [-7.24, 11.52, 21.22], [3.44, 6.27, 20.84], [2.13, 8.78, 21.07], [-0.67, 3.03, 20.95], [-2.58, 10.46, 36.23], [0.29, 8.6, 35.06], [-0.55, 11.21, 34.55], [-7.09, 5.67, 34.42], [-2.18, 9.11, 33.89], [-3.03, 11.57, 33.68], [-3.92, 3.78, 33.13], [-4.73, 9.42, 33.1], [-0.02, 9.75, 32.44], [-0.88, 12.24, 32.17], [-1.57, 7.51, 31.74], [-2.59, 10.11, 31.5], [-3.34, 12.74, 31.15], [-5.39, 6.57, 31.1], [-0.49, 10.69, 29.86], [-2.56, 4.5, 29.8], [-3.3, 7.12, 29.46], [-4.31, 9.69, 29.25], [-5.01, 5.05, 28.79], [-5.86, 7.53, 28.52], [-1.14, 7.78, 27.92], [-1.95, 13.5, 27.87], [-2.82, 5.68, 27.26], [-3.66, 8.17, 27.0], [-4.38, 3.53, 26.54], [-5.37, 6.09, 26.33], [-6.12, 8.72, 26.0], [-2.6, 10.58, 25.92], [-3.3, 6.66, 24.68], [0.23, 8.57, 24.44], [-0.6, 11.14, 24.14], [-7.23, 5.64, 24.16], [-2.29, 9.09, 23.55], [-3.21, 11.54, 23.47], [-4.1, 3.96, 21.78], [-4.89, 9.45, 22.8], [-0.33, 9.83, 21.83], [-1.23, 12.24, 21.77], [-1.92, 7.5, 21.32], [-2.81, 10.19, 21.11], [-3.7, 12.78, 21.0], [-6.16, 6.77, 20.88]], "largest_force_eV_per_A": 0.054}, "notes_on_the_results": {"known_limit": "The crystals have begun to react or mix, which the values include, where atoms have lost at least half of their shortest bonds to their own crystal and are bonded to the other: 2 Te of Mo₃Te₄ (from Mo to Zr). Where a line on other endings gives only their values, their warnings weren't printed. Such an ending may have a field, charge in its bands, next to no gap or rearranged atoms, as about half of those in a test of junctions did.", "warnings": ["The interface has rearranged, moving an atom of Te in Mo₃Te₄ by 4.7 Å. The work includes that, and another search could end elsewhere."]}, "run_times": ["structure search with the learned potential PET-MAD and D3 (180 atoms): 474 s on 16 vCPUs (AMD EPYC).", "r²SCAN+rVV10 relaxation of a slab in our DFT code, 7 runs (84 to 180 atoms): 107 to 1,457 s each on 16 vCPUs (AMD EPYC, Intel Xeon).", "r²SCAN+rVV10 single point of a slab in our DFT code, 3 runs (180 atoms): 170 to 209 s each on 60 vCPUs (AMD EPYC).", "r²SCAN+rVV10 single point of a slab in our DFT code, 4 runs (84 to 96 atoms): 88 to 318 s each on 16 vCPUs (AMD EPYC, Intel Xeon)."]}